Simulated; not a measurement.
{"formula": "Ni7In2GaAs2", "space_group": "C2/m", "property": "optical response and colour of a metal", "method": {"name": "r²SCAN", "program": "dft", "known_error": "In our tests on 21 metals, its reflectance near 633 nm missed the measured one by 4 percentage points in the median, but by 19 to 28 in copper, TiN and AuAl₂, and in an earlier test by 38 in VN."}, "notes": ["The spectrum is that of independent particles, without local fields or spin–orbit coupling. The free electrons' damping isn't calculated, but taken as 0.1 eV. The transitions between bands are smeared by 0.1 eV, and their lifetimes, which would smooth peaks and dips, are left out.", "A reflectance is a flat surface's at normal incidence, and the colour is that of its mirror reflection in daylight. They and ε are means over polarisations. The film is free-standing and has that mean ε, and the sunlight is AM1.5G. The sphere is far smaller than the wavelength, and a value for a range is a mean over photon energy.", "The lowest plasmon is taken as the first energy at which ε₁ rises through zero with an ε₂ under 2, or under 5 if that zero is sharp. The strongest peak of energy loss can lie far higher. Over 8 eV ε₁ often grazes zero, so the plasmon can be many eV wide, and another zero could have counted. Its energy hasn't been tested against measurement."], "structure": {"cell": {"a": 5.096, "b": 5.086, "c": 13.501, "beta": 95.57}, "sites": [["Ni", "2a", 0, 0, 0], ["Ni", "4i", 0.1055, 0, 0.4106], ["Ni", "8j", 0.2153, 0.2497, 0.8698], ["In", "4i", 0.389, 0, 0.5997], ["Ga", "2b", 0, 0.5, 0], ["As", "4i", 0.0634, 0, 0.238]], "relaxed_in": "r²SCAN", "starting_structure": "a calculated one from the Alexandria database"}, "values": {"unscreened_plasma_energy_of_free_electrons_eV": 3.34, "least_unscreened_plasma_energy_over_polarisations_eV": 2.69, "polarisation_of_plasmon_and_onset": "in the direction in which the crystal conducts best", "lowest_plasmon_eV": 15.08, "interband_onset_eV": null, "reflectance_percent": {"450 nm": 52, "550 nm": 61, "633 nm": 65, "650 nm": 66}, "permittivity_at_633_nm": {"ε1": -9.6, "ε2": 20}, "interband_ε2": {"0.5 eV": 94, "0.75 eV": 75, "1 eV": 56, "1.25 eV": 46, "1.5 eV": 31, "2 eV": 19, "3 eV": 12, "5 eV": 7.5}, "plasmonic_quality_−ε1/ε2_at_633_nm": 0.48, "colour_CIELAB": {"L*": 82, "a*": 0, "b*": 7, "C*": 7}, "sunlight_absorbed_by_an_opaque_piece_percent": 35, "daylight_through_a_10_nm_film_percent": 24, "width_of_hyperbolic_range_eV": 0.0, "absorption_of_a_small_sphere_in_water_um2_per_um3": {"400 to 700 nm": 17, "700 to 1350 nm": 3.6}, "mean_interband_ε2_from_800_to_2500_nm": 59}, "ground_state": {"method": "r²SCAN", "program": "dft", "energy_above_hull_meV_per_atom": 102, "magnetic_order": "none"}, "notes_on_the_results": {"notes": ["The free electrons' plasma energy is 3.34 eV (3.6 at 20° from a, 3.6 along b and 2.7 at 15° from c). The plasmon is given for light polarised in the direction in which the crystal conducts best. With the transitions between bands, the lowest plasmon lies at 15.08 eV, where that polarisation's ε₁ rises through zero and ε₂, with the free electrons' part, is 1.2.", "For light polarised in the direction in which the crystal conducts best, the ε₂ of the transitions between bands is already over 1 at 0.3 eV, the lowest energy that is looked at, so no onset is given. A clear window, in which it stays under 1 just above the plasmon, is looked for only where the plasmon lies under 5 eV.", "At 633 nm, depending on the polarisation, the reflectance runs from 62 to 68%, a contrast of 6 points.", "The absorption of a small sphere of it in water has no strong, clear peak between 0.5 and 5 eV, but rises to 72 μm² per μm³ by 5 eV. The sphere's plasmon needs ε₁ near −3.5 and a small ε₂.", "From 0.3 eV, the lowest energy that is looked at, to 1.28 eV, ε₁ is negative for one polarisation and positive for another, and that is the widest of several such stretches. But to count as hyperbolic it has to be larger in size than ε₂ in both, and no such range is 0.05 eV wide. Within that stretch it comes nearest at 0.67 eV, where ε is −22 + 91i nearly perpendicular to the bc plane and 20 + 78i at 6° from c."]}, "run_times": {"this_property": ["r²SCAN single point with independent-particle optics (12 atoms, 392 k-points, 189 bands, k·p interpolation between the k-points): 2.1 min on 16 vCPUs (Intel Xeon)."]}}